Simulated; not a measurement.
{"formula": "Mg6Pb2Ge", "space_group": "Immm", "property": "band gap", "method": {"name": "HSE06, without phonons or spin–orbit coupling, but for the values that name the coupling", "program": "dft", "known_error": "In our tests on 27 semiconductors to which it gave under 1 eV, HSE06 missed the measured gap by 0.2 eV on average."}, "notes": ["The change that spin–orbit coupling makes to the gap is from HSE06 made self-consistent with it.", "In our tests on 16 gaps under 4 eV, HSE06 with the coupling was 0.2 eV narrower than measured on average, and it can be 1 eV narrower in an ionic crystal.", "Coordinates of k are in the reciprocal axes of the conventional cell."], "caution": "Some of these results are doubtful; see the notes after them.", "values": {"band_gap_eV": 0.26, "gap_type": "indirect", "valence_top_at": "Γ", "conduction_bottom_at": "zone-boundary point k = (0, 0, 1)", "least_direct_gap_eV": 0.39, "least_direct_gap_at": "zone-boundary point k = (0, 0, 1)", "band_gap_with_spin_orbit_eV": 0.0}, "structure": {"cell": {"a": 4.722, "b": 6.686, "c": 14.139}, "sites": [["Mg", "4g", 0, 0.2634, 0], ["Mg", "8l", 0, 0.2426, 0.3404], ["Pb", "4i", 0, 0, 0.1662], ["Ge", "2c", 0.5, 0.5, 0]], "relaxed_in": "r²SCAN", "starting_structure": "a calculated one, made by putting other elements into a structure from the Materials Project or the Crystallography Open Database and relaxing it with the learned potential PET-OMat"}, "ground_state": {"method": "r²SCAN", "program": "dft", "energy_above_hull_meV_per_atom": 12, "band_gap_eV": 0.21, "band_gap_with_spin_orbit_eV": 0.0, "magnetic_order": "none"}, "notes_on_the_results": {"notes": ["With the coupling, any gap is under 0.05 eV."]}, "run_times": {"this_property": ["HSE06 single point with band energies, 6 runs (9 atoms): from 10 s (72 k-points, bands at 3 k-points) to 23 s (72 k-points, bands at 4 k-points) on 16 vCPUs, summing to 98 s.", "HSE06+SOC single point (9 atoms, 48 k-points): 45 s on 16 vCPUs (AMD EPYC).", "Together these used 38 vCPU-minutes."]}}